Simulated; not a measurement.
{"property": "XPS core-level shifts at a defect", "host": "4H-SiC", "formula": "SiC", "space_group": "P6_3mc", "defect": "Ti on a site of Si next to an interstitial N", "symbol": "Ti_Si–N_i(-1)", "charge": -1, "series": ["Core-level shifts of Ti in 4H-SiC", "Core-level shifts of N in 4H-SiC", "Core-level shifts of the host's atoms around a guest on a site of Si next to an interstitial N in 4H-SiC"], "method": "Every value is calculated by DFT, and not measured, in the plane-wave PAW program VASP 6.6.1. The cell has 160 sites, on a lattice from r²SCAN in our DFT code, with one mean-value k-point, a cutoff of 410 eV and the PAW files C, N, Si_GW and Ti_sv. The start is the lowest state of this charge in an earlier search of many sites, shapes and spins, in r²SCAN and HSE06. Its relaxation is in the meta-GGA r²SCAN, as a closed shell. That state's bonds, charges and core levels are used to choose at most three atoms, within 5.5 Å of the defect. On that structure, r²SCAN, the screened hybrid HSE06 and the GGA PBEsol give each one's binding energy as the difference of two total energies (ΔSCF), without and with a whole core hole. Its electron leaves the cell, the valence electrons relax, and the atoms and the other core electrons are held. The hole has no spin, and there is no spin–orbit coupling. Such an energy holds a constant of the PAW file, so only its shift is given, from a reference in the same supercell. Our own code aligns each cell with the perfect one by its far atoms' core levels, and takes out the potential of a charged defect's images, as Kumagai and Oba's point charges (Phys. Rev. B 89, 195205) in the crystal's calculated static permittivity. Bader charges are from critic2, with the smooth valence density summed in the whole density's basins, so they can differ from all-electron ones. The warm-ups start from neutral atoms' density, which in a charged cell draws a harmless warning from VASP's mixer (BRMIX).", "definitions": "A positive shift is to a higher binding energy. It's that between two peaks of one sample, with one Fermi level, in the limit of few defects. A defect that moves the Fermi level also moves all the peaks together, which isn't counted. A charged defect's own potential is counted, with no screening by free carriers or by a nearby defect of the other sign. The initial-state part is from the Kohn–Sham core level in the ground state, and the screening part is the rest, which is negative where the electrons screen the hole better than at the reference. The final state is the one that an SCF with a closed shell reached, and there are no satellites, widths or intensities. Few atoms lie beside a dilute defect, so a shift doesn't show that its peak could be seen. A small v is a vacancy.", "lab_check": "This method missed its lab check, whose mark was a mean miss of 25%. On 36 shifts of a host's atom with one or two known bonds changed, r²SCAN's mean miss was 0.63 eV, or 56% of the measured shifts' mean size (59% in HSE06 and 52% in PBEsol). Of the 34 that were measured at 0.3 eV or more, it gave 33 the right sign and 1 almost no shift, but it gave the smaller shift of Si–H in silicon the wrong sign. All are lines of O, C, Si, Ge or As, so no metal's line was checked, and none was measured at a lone defect in a bulk crystal. They are of the same bond at a surface, at an interface or in a film, where its strain, screening and charge differ. Our shift was too large in 13 of the 14 where our defect was charged (mostly O–H), and too small in 15 of the 22 where it was neutral. On 6 shifts between two forms of a guest, mostly in heavily doped or implanted samples, r²SCAN's mean miss was 2.55 eV (89%), with every sign right. Most of that miss is from two shifts in SiO₂ between forms of opposite charge, which it made about 2.5 times too large.", "known_error": "In our tests in r²SCAN, a cell about twice as large moved 35 shifts at 16 charged defects by a mean 0.02 eV (1.5% of their mean size) and at most 0.08, and 12 shifts at 6 neutral ones by a mean 0.04 eV (6%) and at most 0.15, at a deep defect in silicon. A cutoff of 600 eV with harder PAW files for the light elements moved 20 shifts by a mean 0.01 eV (0.7%). Like atoms' core levels in the perfect cells differ by up to 0.04 eV, and mostly by under 0.01, so a shift of under 0.1 eV means little. Searching 61 defects again, with three times the random moves, found a lower state at 7 of their 183 stable charges (4%).", "lines": [{"line": "Ti 2p", "atom": "Ti1", "which": "the defect's own Ti", "neighbours_in_r²SCAN": "1 N at 1.83 Å and 4 C at 2.03 to 2.10 Å", "Bader_charge_in_r²SCAN_e": 1.76, "against": "the line of Ti_Si(0) in the same crystal", "shift_eV": {"r²SCAN": -1.4, "HSE06": -1.4, "PBEsol": -1.31}, "agreement_between_methods": "The three methods agree on the sign. They span 0.09 eV, or 7% of their mean size.", "parts_in_r²SCAN_eV": {"initial_state": -1.39, "screening": -0.01}, "alignment_and_images_included_in_r²SCAN_eV": -0.3, "reference_sites_in_r²SCAN": [{"neighbours": "4 C at 2.00 to 2.02 Å", "Bader_charge_e": 1.77}]}, {"line": "N 1s", "atom": "N2", "which": "the defect's own N", "neighbours_in_r²SCAN": "1 C at 1.38 Å, 1 Si at 1.63 Å and 1 Ti at 1.83 Å", "Bader_charge_in_r²SCAN_e": -1.71, "against": "the line of N_C(+1) in the same crystal", "shift_eV": {"r²SCAN": -3.26, "HSE06": -3.3, "PBEsol": -2.99}, "agreement_between_methods": "The three methods agree on the sign. They span 0.31 eV, or 10% of their mean size.", "parts_in_r²SCAN_eV": {"initial_state": -3.31, "screening": 0.05}, "alignment_and_images_included_in_r²SCAN_eV": -0.62, "reference_sites_in_r²SCAN": [{"neighbours": "4 Si at 1.91 to 1.92 Å", "Bader_charge_e": -2.29}]}, {"line": "C 1s", "atom": "C3", "which": "the C whose bonds the defect changes most, or one of several such, which is on or near a site of its own, 1.4 Å from the nearest part of the defect", "neighbours_in_r²SCAN": "1 N at 1.38 Å, 2 Si at 1.79 Å and 1 Ti at 2.06 Å", "Bader_charge_in_r²SCAN_e": -1.31, "against": "the line of C on the same kind of site in the perfect crystal", "shift_eV": {"r²SCAN": -0.95, "HSE06": -0.97, "PBEsol": -0.86}, "shift_from_the_mean_line_of_all_its_sites_eV": {"r²SCAN": -0.97, "HSE06": -0.99, "PBEsol": -0.89}, "agreement_between_methods": "The three methods agree on the sign. They span 0.11 eV, or 12% of their mean size.", "parts_in_r²SCAN_eV": {"initial_state": -0.93, "screening": -0.02}, "alignment_and_images_included_in_r²SCAN_eV": -0.27, "reference_sites_in_r²SCAN": [{"is_this_atom's": true, "share": 0.5, "neighbours": "4 Si at 1.88 to 1.90 Å", "Bader_charge_e": -2.73, "shift_from_the_mean_eV": -0.03}, {"share": 0.5, "neighbours": "4 Si at 1.89 Å", "Bader_charge_e": -2.73, "shift_from_the_mean_eV": 0.03}]}], "structure_in_r²SCAN": {"shape": "One Ti lies on a 4-fold site of Si, with 1 N at 1.83 Å and 4 C at 2.03 to 2.10 Å. One N lies 0.85 Å from a 4-fold site of C, with 1 C at 1.38 Å, 1 Si at 1.63 Å and 1 Ti at 1.83 Å. Those two atoms are 1.83 Å apart. Of the host's other atoms, these have drawn apart: Si–C from 1.90 to 2.76 Å. The site of Si that holds Ti is of kind 1 of 2, which has 4 C at 1.88 to 1.89 Å in the perfect crystal. The site of C that holds C and N is of kind 1 of 2, which has 4 Si at 1.88 to 1.90 Å in the perfect crystal.", "largest_force_eV_per_Å": 0.01, "triplet_above_the_closed_shell_at_this_structure_and_k_point_eV": 2.34, "nearest_and_most_shifted_atoms": {"columns": "atom, x, y and z (Å from the defect's middle), Bader charge (e), and initial-state shift (eV; C 1s, N 1s, Si 2p and Ti 2p) from its own site in the perfect crystal, or for one of the defect's own atoms from its reference", "rows": ["Ti1 0.571 0.334 0.632 +1.76 -1.39", "N2 -0.571 -0.334 -0.632 -1.71 -3.31", "C3 -1.213 -0.696 0.539 -1.31 -0.93", "Si4 -0.943 -0.541 -2.201 +2.83 -0.85", "C5 0.552 2.253 -0.016 -2.55 -0.98", "C6 2.227 -0.639 -0.012 -2.55 -0.97", "C7 0.519 0.302 2.730 -2.60 -1.09", "C8 0.624 0.365 -2.658 -2.73 -0.74", "Si9 -1.061 -2.454 0.826 +2.75 -0.87", "Si10 -2.659 0.315 0.823 +2.75 -0.86", "C11 -1.021 -2.372 -2.552 -2.75 -0.37", "C12 -2.568 0.309 -2.551 -2.75 -0.36", "Si13 2.082 -0.573 -1.873 +2.73 -0.40", "Si14 0.539 2.096 -1.876 +2.73 -0.41", "Si15 2.081 3.006 0.670 +2.74 -0.44", "Si16 3.644 0.307 0.676 +2.74 -0.44"]}, "references": {"N_C(+1)": "One N lies on a 4-fold site of C, with 4 Si at 1.91 to 1.92 Å. The site of C that holds N is of kind 1 of 2, which has 4 Si at 1.88 to 1.90 Å in the perfect crystal.", "Ti_Si(0)": "One Ti lies on a 4-fold site of Si, with 4 C at 2.00 to 2.02 Å. The site of Si that holds Ti is of kind 1 of 2, which has 4 C at 1.88 to 1.89 Å in the perfect crystal."}, "primitive_cell_Å": ["3.0779 0.0000 0.0000", "-1.5390 2.6655 0.0000", "0.0000 0.0000 10.0772"], "supercell_matrix": [[0, 4, 0], [2, -1, -1], [-5, -2, 0]], "nearest_image_Å": 12.3}, "run_times": ["r²SCAN relaxation in VASP, with core levels and a triplet's single point, 3 runs (160 to 161 atoms): 338 to 511 s each on 16 vCPUs (AMD EPYC).", "r²SCAN relaxation of the perfect cell in VASP, with core levels and Bader charges (160 atoms): 369 s on 16 vCPUs (AMD EPYC).", "r²SCAN single point in VASP, and its Bader charges in critic2, 4 runs (160 to 161 atoms): 174 to 319 s each on 16 vCPUs (AMD EPYC, Intel Xeon).", "r²SCAN single points without a core hole and with each, in VASP, from a semilocal warm-up, 4 runs (160 to 161 atoms): 234 to 798 s each on 16 vCPUs (AMD EPYC, Intel Xeon).", "HSE06 single point without a core hole, in VASP, from a semilocal warm-up, 4 runs (160 to 161 atoms): 464 to 760 s each on 16 vCPUs (AMD EPYC).", "HSE06 single point with a core hole, in VASP, from a semilocal warm-up, 7 runs (160 to 161 atoms): 594 to 1,147 s each on 16 vCPUs (AMD EPYC, Intel Xeon).", "PBEsol single points without a core hole and with each, in VASP, from a semilocal warm-up, 4 runs (160 to 161 atoms): 180 to 450 s each on 16 vCPUs (AMD EPYC, Intel Xeon).", "PBEsol single point without a core hole, in VASP, from a semilocal warm-up (160 atoms): 72 s on 16 vCPUs (AMD EPYC)."]}